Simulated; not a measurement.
{"formula": "Ti3Rh2Pd2", "space_group": "C2/m", "property": "Bader charges", "method": {"name": "r²SCAN, with Bader's analysis of the density", "program": "our DFT code", "known_error": "In our tests on over 100 crystals, our DFT code's and VASP's mean charges of an element differed by 0.01 e in the median, and by about 0.3 e at most, in perchlorates, where our DFT code's match a calculation with all the electrons."}, "notes": ["A Bader charge is not an oxidation state: in a salt it's usually smaller, and in an alloy it also counts how the atoms share the space.", "Our own script averages the atoms' charges, and gives any maximum of the density on a bond between two like atoms of a non-metal or metalloid to those atoms.", "Electrons between the atoms, as in an electride, count as an atom's unless the density has a maximum there."], "structure": {"cell": {"a": 8.383, "b": 3.934, "c": 6.578, "beta": 104.74}, "sites": [["Ti", "2a", 0, 0, 0], ["Ti", "4i", 0.399, 0, 0.2889], ["Rh", "4i", 0.3051, 0, 0.8758], ["Pd", "4i", 0.1328, 0, 0.4192]], "relaxed_in": "r²SCAN", "starting_structure": "a calculated one from the Alexandria database"}, "values": {"mean_charges_e": {"Ti": 1.46, "Rh": -1.19, "Pd": -0.99}, "mean_basin_volumes_Å3": {"Ti": 9.7, "Rh": 19.2, "Pd": 18.7}}, "ground_state": {"method": "r²SCAN", "program": "our DFT code", "energy_above_hull_meV_per_atom": 54, "magnetic_order": "none"}, "run_times": {"this_property": ["Our DFT code, r²SCAN single point with Bader charges (7 atoms, 972 k-points): 13 s on 16 vCPUs (AMD EPYC)."]}}